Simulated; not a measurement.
{"formula": "Ba2AlNbO6", "space_group": "Fm-3m", "property": "band gap", "method": {"name": "HSE06, without phonons or spin–orbit coupling, but for the values that name the coupling", "program": "dft"}, "values": {"band_gap_eV": 4.49, "gap_type": "direct", "valence_top_at": "Γ", "conduction_bottom_at": "Γ", "least_direct_gap_eV": 4.49, "band_gap_with_spin_orbit_eV": 4.46}, "structure": {"cell": {"a": 7.976}, "sites": [["Ba", "8c", 0.25, 0.25, 0.25], ["Al", "4a", 0, 0, 0], ["Nb", "4b", 0.5, 0.5, 0.5], ["O", "24e", 0.2476, 0, 0]], "relaxed_in": "r²SCAN", "starting_structure": "a calculated one from the Alexandria database"}, "ground_state": {"method": "r²SCAN", "program": "dft", "energy_above_hull_meV_per_atom": 10, "band_gap_eV": 3.48, "magnetic_order": "none"}, "notes_on_the_results": {"notes": ["The gap with spin–orbit coupling is HSE06's, less the 0.03 eV that the coupling takes from the gap in r²SCAN on this structure."], "on_the_method": {"known_error": "In our tests on 35 oxides of early transition metals to which it gave over 4 eV, HSE06's gap was always wider than the measured one, mostly an edge of absorption, by 1.0 eV on average."}}, "run_times": {"this_property": ["HSE06 single point (10 atoms, 4×4×4 k-mesh): 9 s on 16 vCPUs (AMD EPYC).", "r²SCAN+SOC single point with band energies (10 atoms, 4×4×4 k-mesh, with a search for the band edges over many further k-points): 6 s on 16 vCPUs (AMD EPYC).", "Together these used 4.0 vCPU-minutes.", "Of these, the runs added for a study of the band edges with spin–orbit coupling (methods run: r²SCAN+SOC) used 96 vCPU-seconds.", "A calculation may also rest on runs that weren't added for it."]}}